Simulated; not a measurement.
{"formula": "Rb2YF5", "space_group": "Pnma", "property": "electric field gradients and quadrupole couplings", "method": {"name": "r²SCAN", "program": "dft", "known_error": "In our tests on 74 crystals, 83 quadrupole couplings of various elements lay typically 10% from the measured ones, and within 25% four times in five, though small ones can be far off."}, "notes": ["The gradients are for atoms at rest. Vzz is the tensor's principal value of largest size. A coupling is the size of eQVzz/h, for the isotope's tabulated quadrupole moment Q (Stone, IAEA, INDC(NDS)-0833, 2021). A site's number counts its element's sites in the structure's order.", "The remaining notes are on the crystal's structure and ground state.", "The gap of a halide in r²SCAN is typically 25 to 35% too narrow, by our tests."], "caution": "Some of these results are doubtful; see the notes after them.", "structure": {"cell": {"a": 11.257, "b": 7.383, "c": 6.839}, "sites": [["Rb", "8d", 0.1702, 0.0031, 0.04], ["Y", "4c", 0.0025, 0.25, 0.56], ["F", "4c", 0.0152, 0.25, 0.8785], ["F", "4c", 0.1631, 0.25, 0.3808], ["F", "4c", 0.3156, 0.25, 0.8501], ["F", "8d", 0.0694, 0.5353, 0.6452]], "relaxed_in": "r²SCAN", "starting_structure": "a guess, made by putting other elements into another crystal's structure, and relaxing or resizing it with learned potentials"}, "values": {"sites": {"Rb": {"Vzz_1e21_V_per_m2": 3.48, "asymmetry": 0.63, "Vzz_axis": "towards a neighbouring F", "isotope": "87Rb", "quadrupole_coupling_size_MHz": 11.2, "highest_NQR_line_MHz": 5.99}, "Y": {"Vzz_1e21_V_per_m2": -5.92, "asymmetry": 0.15}, "F1": {"Vzz_1e21_V_per_m2": 2.52, "asymmetry": 0.47}, "F2": {"Vzz_1e21_V_per_m2": 1.23, "asymmetry": 0.67}, "F3": {"Vzz_1e21_V_per_m2": 1.8, "asymmetry": 0.99}, "F4": {"Vzz_1e21_V_per_m2": 2.35, "asymmetry": 0.57}}}, "ground_state": {"method": "r²SCAN", "program": "dft", "energy_above_hull_meV_per_atom": 0, "magnetic_order": "none"}, "notes_on_the_results": {"notes": ["Where the asymmetry is near 1, Vzz's sign and axis say little."]}, "run_times": {"this_property": ["r²SCAN single point with electric field gradients (32 atoms, 90 k-points): 20 s on 16 vCPUs (Intel Xeon)."]}}